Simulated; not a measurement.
{"formula": "Nb4RhPt3", "space_group": "P4/mmm", "property": "plasma frequency and Fermi velocity", "method": {"name": "r²SCAN", "program": "The DFT code and BoltzTraP2 26.3.1", "known_error": "In our tests on 28 metals, its plasma frequencies missed the measured ones by 13% in the median and were mostly too high, most of all in the magnets Fe and FeSn, at 1.7 and 2.6 times the measured."}, "notes": ["BoltzTraP2 interpolated the bands from 180 irreducible k-points. The sums over the Fermi surface are at 300 K, without spin–orbit coupling. The plasma frequency is Drude's, unscreened. All electrons are taken to have one mean free path λ, which isn't calculated. Correlations that make electrons heavier are left out."], "caution": "The crystal's structure or ground state is in some doubt; see the notes after the results.", "structure": {"cell": {"a": 2.809, "c": 16.24}, "sites": [["Nb", "2g", 0, 0, 0.1195], ["Nb", "2g", 0, 0, 0.3733], ["Rh", "1c", 0.5, 0.5, 0], ["Pt", "1d", 0.5, 0.5, 0.5], ["Pt", "2h", 0.5, 0.5, 0.2481]], "relaxed_in": "r²SCAN", "starting_structure": "a calculated one from the Alexandria database"}, "values": {"plasma_frequency_eV": 6.05, "rms_fermi_velocity_1e5_m_per_s": 5.82, "resistivity_times_mean_free_path_1e-16_ohm_m2": 8.35, "lowest_plasma_frequency_eV": 4.54, "highest_plasma_frequency_eV": 6.68, "resistivity_times_mean_free_path_along_best_axis_1e-16_ohm_m2": 6.96, "resistivity_times_mean_free_path_along_worst_axis_1e-16_ohm_m2": 13.9}, "ground_state": {"method": "r²SCAN", "program": "dft", "energy_above_hull_meV_per_atom": 20, "magnetic_order": "none"}, "notes_on_the_results": {"notes": ["The plasma frequency is 6.68 eV in the ab plane and 4.54 along c, with a root mean square of 6.05. On their own k-mesh, these sums have 0.66 states per eV and atom at the Fermi level.", "The resistivity times λ is 6.96 × 10⁻¹⁶ Ω m² in the ab plane and 13.9 along c, with a harmonic mean of 8.35.", "The remaining notes are on the crystal's structure and ground state.", "The crystal lies 20 meV per atom above another structure of this formula, one from OQMD in space group C2/m."]}, "run_times": {"this_property": ["r²SCAN single point with band energies, 2 runs (8 atoms, 392 k-points): 15 s (bands at 77 k-points) and 26 s (bands at 180 k-points) on 4 vCPUs (AMD EPYC).", "r²SCAN single point with band energies (8 atoms, 392 k-points, bands at 320 k-points): 12 s on 16 vCPUs (AMD EPYC).", "BoltzTraP2, band interpolation and Boltzmann transport, 2 runs (8 atoms): 13 s (11 bands, 180 irreducible k-points) and 14 s (13 bands, 77 irreducible k-points) on 4 vCPUs (AMD EPYC).", "Together these used 7.7 vCPU-minutes."]}}